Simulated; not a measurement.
{"formula": "BaSrFe4O8", "space_group": "Imm2", "property": "refractive index and optical absorption", "method": {"name": "r²SCAN+U by independent particles, moved to HSE06's gap, without excitons, local fields, phonons or spin–orbit coupling", "program": "dft", "known_error": "We have no test on magnets, and in our tests on 54 other crystals with direct gaps over 1.2 eV, it missed the refractive index measured below the gap by 3% on average."}, "notes": ["In a magnet one shift for all transitions is crude, and those within an ion's own shell, which colour many such crystals, are missing.", "The onsets share the error of HSE06's gap. In our tests on 44 magnetic insulators of 3d metals, HSE06 missed the measured gap, mostly an edge of absorption, by 0.7 eV on average, and was usually too wide.", "The remaining notes are on the crystal's structure and ground state.", "In our tests on oxides, the gap in r²SCAN with a U missed measured ones by 0.5 eV on average, and was about as often too wide as too narrow.", "r²SCAN+U can choose the wrong magnetic order, or give one to a crystal that really has none."], "values": {"refractive_index_at_long_wavelengths": 1.94, "electronic_permittivity": 3.78, "refractive_index_at_589_nm": 2.0, "refractive_index_at_589_nm_by_polarisation": {"along a": 2.0, "along b": 2.02, "along c": 2.0}, "birefringence_at_long_wavelengths": 0.019, "birefringence_at_589_nm": 0.019, "abbe_number": 22, "onset_of_direct_absorption_at_1_per_μm_eV": 4.61, "onset_above_band_gap_eV": 0.07, "onset_of_direct_absorption_at_10_per_μm_eV": 4.7, "direct_absorption_at_589_nm_per_μm": 0, "efficiency_of_an_ideal_solar_cell_0.5_μm_thick_by_direct_absorption_percent": 0.0}, "structure": {"cell": {"a": 8.416, "b": 9.423, "c": 5.293}, "sites": [["Ba", "2a", 0, 0, 0], ["Sr", "2b", 0, 0.5, 0.4371], ["Fe", "8e", 0.211, 0.3331, 0.9635], ["O", "4c", 0.1977, 0, 0.588], ["O", "4d", 0, 0.3281, 0.0652], ["O", "8e", 0.215, 0.335, 0.6099]], "relaxed_in": "r²SCAN+U (U = 2.5 eV on Fe)", "starting_structure": "a calculated one from the Open Quantum Materials Database"}, "ground_state": {"method": "r²SCAN+U", "program": "dft", "energy_above_hull_meV_per_atom": 0, "magnetic_order": "antiferromagnetic"}, "notes_on_the_results": {"notes": ["Every transition is moved up by 1.06 eV, which makes the least direct gap 4.60 eV, as in HSE06. The band gap in HSE06 is 4.54 eV, and without phonons nothing is absorbed between the two.", "The transition across r²SCAN+U's least direct gap is weak: its Kane energy 2|p|²/m is 0.19 eV, as a mean over polarisations (0.58 along a, 0.00 along b and 0.00 along c). The first transition at that point whose mean Kane energy is 1 eV or more lies 0.99 eV higher.", "The polarisations' onsets lie close together: their spread, from where one reaches 1 per μm to where all do, is 0.06 eV.", "Up to 12 eV, the mean ε₂, smoothed by 0.1 eV, has peaks of 5.9 at 5.4 eV, 2.9 at 8.1 eV, 2.5 at 9.3 eV and 2.6 at 10.9 eV."]}, "run_times": {"this_property": ["HSE06 single point with band energies (28 atoms, 18 k-points, bands at 6 k-points, spin-polarised): 69 s on 16 vCPUs (AMD EPYC).", "r²SCAN+U single point with independent-particle optics (28 atoms, 90 k-points, 45-point k-mesh for the optics, 280 bands, k·p interpolation between the k-points, spin-polarised): 2.3 min on 16 vCPUs (AMD EPYC).", "r²SCAN+U single point with independent-particle optics (28 atoms, 90 k-points, 1 k-point for the optics, 110 empty bands, spin-polarised): 79 s on 16 vCPUs (AMD EPYC).", "Together these used 77 vCPU-minutes."]}}